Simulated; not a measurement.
{"formula": "C16H34Cu2N8O2PtS4", "space_group": "P-1", "property": "Bader charges", "method": {"name": "r²SCAN+rVV10, with Bader's analysis of the density", "program": "our DFT code", "known_error": "In our tests on over 100 crystals, our DFT code's and VASP's mean charges of an element differed by 0.01 e in the median, and by about 0.3 e at most, in perchlorates, where our DFT code's match a calculation with all the electrons."}, "notes": ["Sites are numbered by element in the order of the structure's list, and are given only where an element's atoms differ by 0.05 e or more.", "A Bader charge is not an oxidation state: in a salt it's usually smaller, and in an alloy it also counts how the atoms share the space.", "Our own script averages the atoms' charges, and gives any maximum of the density on a bond between two like atoms of a non-metal or metalloid to those atoms.", "The values leave out spin–orbit coupling.", "The remaining notes are on the crystal's structure and ground state.", "r²SCAN binds monovalent Cu in oxides too weakly against divalent Cu and the metal, by about 0.1 eV for each Cu atom in our test against measurement. So it makes Cu₂O unstable against CuO and Cu, though the real one is stable.", "Without a U, the gap in r²SCAN+rVV10 of a compound with moments on an open d shell can be several times too narrow.", "r²SCAN+rVV10 can choose the wrong magnetic order, or give one to a crystal that really has none."], "caution": "The crystal's structure or ground state is in some doubt; see the notes after the results.", "structure": {"cell": {"a": 8.502, "b": 8.776, "c": 9.904, "alpha": 72.89, "beta": 68.71, "gamma": 89.32}, "sites": [["N", "2i", 0.171, 0.7062, 0.6121], ["N", "2i", 0.3117, 0.7264, 0.1826], ["N", "2i", 0.3763, 0.6366, 0.7859], ["N", "2i", 0.4309, 0.1712, 0.5919], ["H", "2i", 0.0272, 0.5, 0.6364], ["H", "2i", 0.046, 0.5615, 0.8366], ["H", "2i", 0.0676, 0.3184, 0.4057], ["H", "2i", -0.0087, 0.7612, 0.802], ["H", "2i", 0.1084, 0.64, 0.45], ["H", "2i", 0.0822, 0.932, 0.5529], ["H", "2i", 0.2261, 0.4139, 0.9118], ["H", "2i", 0.1823, 0.7154, 0.9492], ["H", "2i", 0.3165, 0.4964, 1.0155], ["H", "2i", 0.2498, 0.8879, 0.4016], ["H", "2i", 0.2956, 0.94, 0.5432], ["H", "2i", 0.2806, 0.8594, 0.7691], ["H", "2i", 0.4451, 0.4086, 0.8772], ["H", "2i", 0.3629, 0.3518, 0.259], ["H", "2i", 0.3854, 0.5851, 0.3457], ["H", "2i", 0.4397, 0.1641, 0.3166], ["H", "2i", 0.4821, 0.26, 0.1193], ["Cu", "2i", 0.3983, 0.6007, 0.5857], ["Pt", "1a", 0, 0, 0], ["C", "2i", 0.0522, 0.6266, 0.5709], ["C", "2i", 0.0969, 0.6873, 0.7768], ["C", "2i", 0.2018, 0.8776, 0.5222], ["C", "2i", 0.2327, 0.7332, 0.8263], ["C", "2i", 0.2931, 0.1806, 0.6718], ["C", "2i", 0.3386, 0.4791, 0.905], ["C", "2i", 0.2891, 0.8541, 0.1178], ["C", "2i", 0.4669, 0.2794, 0.2275], ["O", "2i", 0.3943, 0.5063, 0.4341], ["S", "2i", 0.0958, 0.2064, 0.7691], ["S", "2i", 0.2607, 0.0351, 0.0222]], "relaxed_in": "r²SCAN+rVV10", "starting_structure": "a measured one from the Crystallography Open Database"}, "values": {"mean_charges_e": {"N": -1.2, "H": 0.08, "Cu": 1.13, "Pt": 0.26, "C": 0.36, "O": -1.17, "S": 0.26}, "charges_of_unlike_sites_e": {"N1": -1.08, "N2": -1.34, "N3": -1.07, "N4": -1.33, "H1": 0.05, "H2": 0.02, "H3": 0.01, "H4": 0.04, "H5": 0.07, "H6": 0.01, "H7": 0.03, "H8": 0.04, "H9": 0.03, "H10": 0.06, "H11": 0.07, "H12": 0.06, "H13": 0.08, "H14": 0.05, "H15": 0.59, "H16": 0.06, "H17": 0.04, "C1": 0.3, "C2": 0.31, "C3": 0.29, "C4": 0.3, "C5": 0.59, "C6": 0.27, "C7": 0.58, "C8": 0.29}, "mean_basin_volumes_Å3": {"N": 14.2, "H": 6.1, "Cu": 10.9, "Pt": 22.1, "C": 8.9, "O": 15.2, "S": 26.4}}, "ground_state": {"method": "r²SCAN+rVV10", "program": "our DFT code", "energy_above_hull_meV_per_atom": 211, "magnetic_order": "ferromagnetic", "kind_of_order_is_decided_in_this_method": false}, "notes_on_the_results": {"notes": ["The remaining notes are on the crystal's structure and ground state.", "The crystal's relaxation moved far from the starting structure.", "Its volume ends 8% smaller than in the measured structure from which it began. The calculation leaves out thermal and zero-point expansion.", "The magnetic order is undecided, since the lowest states are too close to rank with confidence.", "The gap depends on the order: in r²SCAN+rVV10 and on the same k-points, another state, with opposed spins and no net moment, has a gap that is 0.06 eV wider."]}, "run_times": {"this_property": ["Our DFT code, r²SCAN+rVV10 single point with Bader charges (67 atoms, 96 k-points, spin-polarised): 2.8 min on 16 vCPUs (AMD EPYC)."]}}